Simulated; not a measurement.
{"formula": "Na2CeCrF8", "space_group": "P-1", "property": "band gap", "method": {"name": "HSE06, without phonons or spin–orbit coupling", "program": "dft", "known_error": "In our tests on 44 magnetic insulators of 3d metals, HSE06 missed the measured gap, mostly an edge of absorption, by 0.7 eV on average, and was usually too wide."}, "notes": ["Excitations within a partly filled d shell can absorb light far below this gap.", "Coordinates of k are in the reciprocal axes of the conventional cell.", "The remaining notes are on the crystal's structure and ground state.", "r²SCAN+U can choose the wrong magnetic order, or give one to a crystal that really has none."], "caution": "The crystal's structure or ground state is in some doubt; see the notes after the results.", "structure": {"cell": {"a": 4.501, "b": 6.142, "c": 6.911, "alpha": 75.64, "beta": 64.14, "gamma": 76.68}, "sites": [["Na", "2i", 0.3793, 0.4476, 0.2995], ["Ce", "1a", 0, 0, 0], ["Cr", "1b", 0, 0, 0.5], ["F", "2i", 0.2267, 0.126, 0.6131], ["F", "2i", 0.3327, 0.0369, 0.2017], ["F", "2i", 0.1855, 0.692, 0.5629], ["F", "2i", 0.2101, 0.6383, 0.0229]], "relaxed_in": "r²SCAN+U (U = 1 eV on Ce and 1 eV on Cr)", "starting_structure": "a calculated one from the Alexandria database"}, "values": {"band_gap_eV": 3.53, "gap_type": "direct", "valence_top_at": "Γ", "conduction_bottom_at": "Γ", "least_direct_gap_eV": 3.53, "sizes_of_the_largest_moments_within_atomic_spheres_μB": {"Cr": 2.42, "Ce": 0.92}}, "ground_state": {"method": "r²SCAN+U", "program": "dft", "energy_above_hull_meV_per_atom": 110, "band_gap_eV": 1.59, "magnetic_order": "ferromagnetic", "kind_of_order_is_decided_in_this_method": false}, "notes_on_the_results": {"notes": ["Both edges belong to the majority spin.", "The valence bands are as high at the zone-boundary point k = (0.5, 0.5, 0.5), to within 0.01 eV.", "The remaining notes are on the crystal's structure and ground state.", "The crystal's relaxation moved far from the starting structure.", "The magnetic order is undecided, since the lowest states are too close to rank with confidence.", "The gap depends on the order: in r²SCAN+U and on the same k-points, another state, with opposed spins and no net moment, has a gap that is 0.06 eV wider."]}, "run_times": {"this_property": ["HSE06 single point with band energies (12 atoms, 45 k-points, bands at 7 k-points, spin-polarised): 8.2 min on 16 vCPUs (AMD EPYC)."]}}